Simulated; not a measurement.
{"formula": "Li2ZnGeO4", "space_group": "Pmn2_1", "property": "relaxed structure and formation energy", "method": {"name": "r²SCAN", "program": "dft", "known_error": "On oxides and halides in our tests, it missed measured formation enthalpies by 0.07 eV per atom and volumes by 1% on average. Its competing phases and elements may have used any of our builds. Put on one zero, their energies agreed within 0.13 meV per atom in nine of ten, but about one magnetic run in fifty ended in another state."}, "notes": ["A learned potential took the relaxation's first steps, and DFT finished it. No distortion of lower symmetry was looked for, except any that an order of spins or orbitals brings, so the crystal may be unstable against one.", "The hull is built from a list of measured and predicted phases of these elements, in the same method. Most of those were relaxed by a learned potential and then loosely by DFT, which in a few left the potential's cell as it was.", "A label such as O1 counts that element's sites, in the structure's order.", "The formation energy is relative to bcc Li, hcp Zn, diamond Ge and O₂ molecules.", "The gap in r²SCAN is typically 20 to 30% too narrow, by our tests."], "caution": "Some of these results are doubtful; see the notes after them.", "structure": {"cell": {"a": 6.229, "b": 5.466, "c": 5.024}, "sites": [["Li", "4b", 0.2491, 0.1663, 0], ["Zn", "2a", 0, 0.3329, 0.4984], ["Ge", "2a", 0, 0.6701, 0.9941], ["O", "2a", 0, 0.3643, 0.1062], ["O", "2a", 0, 0.6699, 0.6437], ["O", "4b", 0.2307, 0.8248, 0.1091]], "relaxed_in": "r²SCAN", "before_relaxation": {"source": "a calculated one from the Materials Cloud three-dimensional crystals database, as copied in the data set Massive Atomic Diversity", "space_group": "Pmn2_1", "cell": {"a": 6.219, "b": 5.48, "c": 5.031}, "sites": [["Li", "4b", 0.249, 0.1662, 0], ["Zn", "2a", 0, 0.3342, 0.4984], ["Ge", "2a", 0, 0.6694, 0.9945], ["O", "2a", 0, 0.363, 0.1067], ["O", "2a", 0, 0.6701, 0.6429], ["O", "4b", 0.2316, 0.8257, 0.1099]]}}, "values": {"formation_energy_eV_per_atom": -2.043, "energy_above_hull_meV_per_atom": 0, "cohesive_energy_eV_per_atom": 4.53, "band_gap_eV": 3.83, "gap_is_direct": true, "least_direct_gap_eV": 3.83, "density_g_per_cm3": 4.19, "volume_Å3_per_atom": 10.69, "magnetic_order": "none", "dimensions_of_bonding": 3, "is_polar": true, "nearest_neighbours_Å": {"Ge–O": 1.76, "Li–O": 1.94, "Zn–O": 1.97}, "neighbours": {"Li": "4 O (1 at 1.94, 1 at 1.95 and 2 at 1.97 Å) [LiO₄ tetrahedron, angles 106 to 114°]", "Zn": "4 O (2 at 1.97 and 2 at 1.98 Å) [ZnO₄ tetrahedron, angles 107 to 117°]", "Ge": "4 O at 1.76 Å [GeO₄ tetrahedron]", "O1": "1 Ge at 1.76 Å, 2 Li at 1.97 Å and 1 Zn at 1.98 Å", "O2": "1 Ge at 1.76 Å, 2 Li at 1.94 Å and 1 Zn at 1.98 Å", "O3": "1 Ge at 1.76 Å, 2 Li at 1.95 and 1.97 Å and 1 Zn at 1.97 Å"}, "shortest_distances_of_other_pairs_Å": {"Li–Ge": 3.07, "Li–Zn": 3.08, "Zn–Ge": 3.1, "Li–Li": 3.1}, "lowest_mixture_of_other_formulas": [{"formula": "Li2GeO3", "space_group": "C2/c", "share_of_atoms": 0.75, "formation_energy_eV_per_atom": -2.133, "structure_is_by_analogy": true}, {"formula": "ZnO", "space_group": "P6_3mc", "share_of_atoms": 0.25, "formation_energy_eV_per_atom": -1.636, "structure_is_from": "the Materials Project"}], "energy_above_that_mixture_meV_per_atom": -34}, "notes_on_the_results": {"notes": ["Through its 4 O, Li shares corners with 4 Li (Li–O–Li 104 to 107°), 4 Zn and 4 Ge. Through its 4 O, Zn shares corners with 8 Li and 4 Ge. Through its 4 O, Ge shares corners with 8 Li and 4 Zn.", "The Li₂GeO₃ in the mixture lies 5 meV per atom below a measured form, which is in space group Cmc2_1 (COD 8103600).", "Another structure of this formula, one from the Materials Project in space group Pc, lies 2 meV per atom below the crystal, which counts as a tie, and has nearly the same volume.", "No moments survive from a start with parallel spins.", "The band gap is direct, at Γ."]}, "run_times": {"relaxation_and_ground_state": ["r²SCAN single point, 2 runs (16 atoms): 10 s (54 k-points, spin-polarised) and 14 s (240 k-points) on 4 vCPUs (AMD EPYC).", "r²SCAN relaxation (16 atoms, 54 k-points, 5 steps): 11 s on 4 vCPUs (AMD EPYC).", "r²SCAN single point with band energies (16 atoms, 54 k-points, bands at 93 k-points): 8 s on 16 vCPUs (AMD EPYC).", "r²SCAN single point with band energies (16 atoms, 54 k-points, bands at 4 k-points): 7 s on 4 vCPUs (AMD EPYC).", "Together these used 4.9 vCPU-minutes."]}}